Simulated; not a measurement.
{"formula": "CeNi2Ge2", "space_group": "I4/mmm", "property": "magnetic ground state among collinear orders", "method": {"name": "r²SCAN", "program": "dft", "known_error": "On compounds of Ce, Yb and the actinides in our tests, it told rightly whether a magnet has a net moment or is an antiferromagnet in 29 of 41, and gave moments to 30 of 43 that have no magnetic order."}, "notes": ["The moments are spins alone, and a site's is that within a sphere whose radius is about 0.4 of its atom's shortest bond.", "A real form can lie above another if it is made at high pressure or temperature. DFT can also misrank two forms, as r²SCAN puts rutile above anatase, and hcp Co above bcc.", "r²SCAN leaves the 4f electron of trivalent Ce at the Fermi level, which can make an insulator a metal. A partly filled 4f shell has several states in r²SCAN, and a calculation can end in one that is up to 0.1 eV per atom above the lowest.", "r²SCAN can give a metal moments that are too large, or that the real one lacks, and can choose the wrong order.", "The moment on Ce is the spin alone, without the orbital moment, which opposes the spin and is usually larger."], "caution": "Some of these results are doubtful; see the notes after them.", "structure": {"cell": {"a": 4.151, "c": 9.668}, "sites": [["Ce", "2a", 0, 0, 0], ["Ni", "4d", 0, 0.5, 0.25], ["Ge", "4e", 0, 0, 0.3668]], "relaxed_in": "r²SCAN", "starting_structure": "a calculated one from the Materials Project"}, "values": {"magnetic_order": "antiferromagnetic", "kind_of_order_is_decided_in_this_method": true, "net_moment_μB_per_formula_unit": 0.0, "site_moments_μB": {"Ce": [0.8, -0.8]}, "list_of_orders": [{"order": "the ground state's order (spins opposed in none of the Ce–Ce pairs at 4.15 Å and all at 5.66 Å)", "energy_meV_per_magnetic_atom": -6.2}, {"order": "spins opposed in all of the Ce–Ce pairs at 4.15 Å and half at 5.66 Å", "energy_meV_per_magnetic_atom": -5.8}, {"order": "spins opposed in half of the Ce–Ce pairs at 4.15 Å and half at 5.66 Å", "energy_meV_per_magnetic_atom": -4.8}, {"order": "parallel spins", "energy_meV_per_magnetic_atom": 0}]}, "measured": ["Measurements find no magnetic order (quoted by Miyake et al., arXiv:1708.01047, 2017)."], "ground_state": {"method": "r²SCAN", "program": "dft", "energy_above_hull_meV_per_atom": 18}, "notes_on_the_results": {"notes": ["By their coarse meshes of k-points, the list's energies can be several meV off.", "The crystal lies 18 meV per atom above another structure of this formula, one built by analogy with a form of CePt₂Ge₂, in space group P4/nmm.", "Spins are parallel out to 4.15 Å, and opposed in all of the Ce–Ce pairs at 5.66 Å and in none at 5.87 Å. The spins form alternating (001) layers, 4.8 Å apart.", "This is the lowest state found from five collinear starts. The list's distances and energies, per Ce, are from rougher runs with fewer k-points, on the structure relaxed from parallel spins. With the full k-points, and relaxed only where that promised a gain, this state lies 8.0 meV per Ce below parallel spins. Relaxing this order promised next to no gain, so its structure is the one to which the parallel start relaxed. The list leaves out the state without moments, which lies at +99."]}}